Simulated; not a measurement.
{"formula": "ZnSe2O5", "space_group": "Pbcn", "property": "surface energy and band edges", "of": {"face": "(1 1 0)", "termination": "O, with Zn at 0.26 Å beneath it as cut"}, "method": {"name": "r²SCAN on a slab, with HSE06 for the band edges that are marked so", "program": "dft", "known_error": "In our tests on ten faces, ionisation energies were on average 0.4 eV off in HSE06 and 0.8 in r²SCAN, and up to 1.1 and 1.7 too low (MgO), and seven faces' affinities 0.3 and 0.4 eV off on average, and up to 0.9 and 1.2; the surface energy is untested."}, "notes": ["The cut parts a slightly buckled plane of atoms, and a face that ends in the whole plane can have very different values.", "The cut breaks 10.6 Zn–O (2.08 to 2.11 Å) bonds per nm², for the two new faces together.", "The slab is bare and stoichiometric. A learned potential (PET-OMat) chose its cut and starting positions, from which r²SCAN relaxed it, with its middle held. A reconstruction may have been missed.", "The remaining notes are on the crystal's structure and ground state.", "The gap in r²SCAN is typically 20 to 30% too narrow, by our tests."], "values": {"surface_energy_J_per_m2": 0.37, "ionisation_energy_eV": 6.89, "electron_affinity_eV": 3.38, "ionisation_energy_hse06_eV": 7.46, "electron_affinity_hse06_eV": 3.06, "gap_at_face_eV": 3.51, "tensile_surface_stress_averaged_over_directions_N_per_m": 0.6, "outer_atoms_move_out_from_slab_middle_A": {"O": 0.19}}, "structure": {"cell": {"a": 6.801, "b": 10.436, "c": 6.055}, "sites": [["Zn", "4c", 0, 0.0597, 0.25], ["Se", "8d", 0.1319, 0.3453, 0.0296], ["O", "4c", 0, 0.4309, 0.25], ["O", "8d", 0.1579, 0.0668, 0.5448], ["O", "8d", 0.1951, 0.2097, 0.1569]], "relaxed_in": "r²SCAN", "starting_structure": "a calculated one from the Materials Project", "slab": {"atoms": 96, "thickness_A": 17.1, "surface_cell": {"a": 6.05, "b": 12.46, "gamma": 90.0}}}, "ground_state": {"method": "r²SCAN", "program": "dft", "energy_above_hull_meV_per_atom": 0, "magnetic_order": "none"}, "run_times": {"this_property": ["The learned potential PET-OMat, first guess at the structure, which DFT may not use (32 atoms): 10 s on 4 vCPUs (AMD EPYC).", "The learned potential PET-OMat, screening and relaxations of candidate slabs, 3 runs (at most 128 atoms): from 79 s (1 face) to 13 min (12 faces) on 16 vCPUs, summing to 19 min.", "r²SCAN relaxation in a fixed cell, 6 runs (cell with vacuum): from 13 s (32 atoms, 9 k-points, 6 steps) to 44 s (96 atoms, 6 k-points, 7 steps) on 16 vCPUs (AMD EPYC), summing to 3.0 min.", "r²SCAN single point, 6 runs (cell with vacuum): from 11 s (64 atoms, 4 k-points) to 44 s (96 atoms, 8 k-points) on 16 vCPUs, summing to 2.5 min.", "r²SCAN single point, 6 runs: from 17 s (32 atoms, 4 k-points, cell with vacuum) to 30 s (64 atoms, 2 k-points, cell with vacuum) on 4 vCPUs (AMD EPYC), summing to 2.3 min.", "r²SCAN single point with band energies, 3 runs (cell with vacuum): from 45 s (96 atoms, 6 k-points, bands at 14 k-points) to 76 s (96 atoms, 8 k-points, bands at 14 k-points) on 16 vCPUs (AMD EPYC), summing to 2.8 min.", "r²SCAN single point with band energies, 2 runs (32 atoms, 18 k-points, bands at 1 k-point): 14 to 15 s each on 4 vCPUs (AMD EPYC).", "HSE06 single point with band energies (32 atoms, 18 k-points, bands at 1 k-point): 40 s on 16 vCPUs (AMD EPYC).", "HSE06 single point, 3 runs (cell with vacuum): from 21 s (32 atoms, 4 k-points) to 78 s (64 atoms, 4 k-points) on 16 vCPUs, summing to 2.4 min.", "Together these used 8.3 vCPU-hours.", "These runs were for 3 cuts of its faces together."]}}